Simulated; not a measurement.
{"formula": "Ba2SeO5", "space_group": "I4mm", "property": "band gap", "method": {"name": "HSE06, without phonons or spin–orbit coupling, but for the values that name the coupling", "program": "dft", "known_error": "In our tests on 150 semiconductors to which it gave 1 to 4 eV, HSE06 missed the measured gap by 0.3 eV on average, and was up to about 1 eV too narrow in ionic ones."}, "values": {"band_gap_eV": 3.86, "gap_type": "direct", "valence_top_at": "Γ", "conduction_bottom_at": "Γ", "least_direct_gap_eV": 3.86, "band_gap_with_spin_orbit_eV": 3.86}, "structure": {"cell": {"a": 5.99, "c": 7.648}, "sites": [["Ba", "4b", 0, 0.5, 0], ["Se", "2a", 0, 0, 0.2294], ["O", "2a", 0, 0, 0.0107], ["O", "8c", 0.2044, 0.2044, 0.2781]], "relaxed_in": "r²SCAN", "starting_structure": "a calculated one from the Alexandria database"}, "ground_state": {"method": "r²SCAN", "program": "dft", "energy_above_hull_meV_per_atom": 28, "band_gap_eV": 2.6, "magnetic_order": "none"}, "notes_on_the_results": {"notes": ["Spin–orbit coupling doesn't change the gap in r²SCAN on this structure, and so is taken not to change HSE06's."]}, "run_times": {"this_property": ["HSE06 single point with band energies (8 atoms, 75 k-points, bands at 5 k-points): 53 s on 16 vCPUs (Intel Xeon).", "r²SCAN+SOC single point with band energies (8 atoms, 75 k-points, with a search for the band edges over many further k-points): 21 s on 16 vCPUs (AMD EPYC).", "Together these used 20 vCPU-minutes.", "Of these, the runs added for a study of the band edges with spin–orbit coupling (methods run: r²SCAN+SOC) used 5.6 vCPU-minutes.", "A calculation may also rest on runs that weren't added for it."]}}